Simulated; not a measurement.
{"formula": "Mn3B7O13Cl", "space_group": "F-43c", "property": "electric field gradients and quadrupole couplings", "method": {"name": "r²SCAN+U (U = 1.7 eV on Mn)", "program": "dft", "known_error": "In our tests on 74 crystals, none a known magnet or with a U, 83 quadrupole couplings lay typically 10% from the measured ones, but small ones can be far off, and in four salts with nearly degenerate d orbitals Fe's Mössbauer splittings were mostly 1.6 to 3 times too large."}, "notes": ["The gradients are for atoms at rest. Vzz is the tensor's principal value of largest size. A coupling is the size of eQVzz/h, for the isotope's tabulated quadrupole moment Q (Stone, IAEA, INDC(NDS)-0833, 2021). A site's number counts its element's sites in the structure's order.", "The gradients are those of the magnetic state, whose order, uneven filling of the orbitals or slight distortion can give a site a gradient or an asymmetry that the structure's symmetry forbids. Where it makes a site's atoms differ, the largest is given. An NQR line leaves out the hyperfine field of that order, which would split it.", "The remaining notes are on the crystal's structure and ground state.", "In our tests on oxides of divalent Mn or Ni, the gap in r²SCAN with a U was mostly too narrow, by up to 1.8 eV.", "r²SCAN+U can choose the wrong magnetic order, or give one to a crystal that really has none."], "caution": "The crystal's structure or ground state is in some doubt; see the notes after the results.", "values": {"sites": {"Mn": {"Vzz_1e21_V_per_m2": 11.4, "asymmetry": 0.0, "isotope": "55Mn", "quadrupole_coupling_size_MHz": 91.0, "highest_NQR_line_MHz": 27.3}, "B1": {"Vzz_1e21_V_per_m2": -0.192, "asymmetry": 0.0, "Vzz_axis": "along ⟨100⟩", "isotope": "11B", "quadrupole_coupling_size_MHz": 0.189, "highest_NQR_line_MHz": 0.094}, "B2": {"Vzz_1e21_V_per_m2": 1.39, "asymmetry": 0.0, "Vzz_axis": "along ⟨111⟩", "isotope": "11B", "quadrupole_coupling_size_MHz": 1.37, "highest_NQR_line_MHz": 0.683}, "O1": {"Vzz_1e21_V_per_m2": 0.0}, "O2": {"Vzz_1e21_V_per_m2": -9.05, "asymmetry": 0.8, "isotope": "17O", "quadrupole_coupling_size_MHz": 5.6, "highest_NQR_line_MHz": 1.53}, "Cl": {"Vzz_1e21_V_per_m2": 0.0}}}, "structure": {"cell": {"a": 12.251}, "sites": [["Mn", "24c", 0, 0.25, 0.25], ["B", "24d", 0.25, 0, 0], ["B", "32e", 0.0797, 0.0797, 0.0797], ["O", "8a", 0, 0, 0], ["O", "96h", 0.0218, 0.0945, 0.18], ["Cl", "8b", 0.25, 0.25, 0.25]], "relaxed_in": "r²SCAN+U (U = 1.7 eV on Mn)", "starting_structure": "a calculated one from the Materials Cloud three-dimensional crystals database, as copied in the data set Massive Atomic Diversity"}, "ground_state": {"method": "r²SCAN+U", "program": "dft", "energy_above_hull_meV_per_atom": 14, "magnetic_order": "antiferromagnetic"}, "notes_on_the_results": {"notes": ["By Löwdin's projections, B1's p orbital along the axis of Vzz holds 0.58 electrons, and the two across it 0.59 each on average; B2's p orbital along the axis of Vzz holds 0.56 electrons, and the two across it 0.59 each on average. These counts move charge from anions to cations, so they compare only between sites with like neighbours, and to about 0.03 electron. In our tests an imbalance of under 0.2 electron followed the gradient poorly.", "The remaining notes are on the crystal's structure and ground state.", "The crystal lies 14 meV per atom above another structure of this formula, one from the Materials Project in space group Pca2_1.", "In rougher runs, whose k-points may differ, another magnetic order lies only 1.6 meV per Mn above the one that is given, and has a gap in r²SCAN+U that is about 0.4 eV narrower."]}, "run_times": {"this_property": ["r²SCAN+U single point with electric field gradients (48 atoms, 5×5×5 k-mesh, spin-polarised): 74 s on 16 vCPUs (AMD EPYC).", "r²SCAN+U single point (48 atoms, 5×5×5 k-mesh, spin-polarised): 99 s on 16 vCPUs (AMD EPYC).", "Together these used 46 vCPU-minutes."]}}